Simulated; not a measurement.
{"formula": "LaMg4Al2", "space_group": "Cmmm", "property": "optical response and colour of a metal", "method": {"name": "r²SCAN", "program": "dft", "known_error": "In our tests on 21 metals, its reflectance near 633 nm missed the measured one by 4 percentage points in the median, but by 19 to 28 in copper, TiN and AuAl₂, and in an earlier test by 38 in VN."}, "notes": ["The spectrum is that of independent particles, without local fields or spin–orbit coupling. The free electrons' damping isn't calculated, but taken as 0.1 eV. The transitions between bands are smeared by 0.1 eV, and their lifetimes, which would smooth peaks and dips, are left out.", "A reflectance is a flat surface's at normal incidence, and the colour is that of its mirror reflection in daylight. They and ε are means over polarisations. The film is free-standing and has that mean ε, and the sunlight is AM1.5G. The sphere is far smaller than the wavelength, and a value for a range is a mean over photon energy. The dip is the lowest clear local minimum from 390 to 750 nm, and its place is only rough.", "r²SCAN misplaces the f levels of La, so the transitions from or to them are unreliable.", "The lowest plasmon is taken as the first energy at which ε₁ rises through zero with an ε₂ under 2, or under 5 if that zero is sharp. The strongest peak of energy loss can lie far higher. Over 8 eV ε₁ often grazes zero, so the plasmon can be many eV wide, and another zero could have counted. Its energy hasn't been tested against measurement."], "values": {"unscreened_plasma_energy_of_free_electrons_eV": 4.66, "least_unscreened_plasma_energy_over_polarisations_eV": 4.55, "polarisation_of_plasmon_and_onset": "none, as they are those of the mean ε", "lowest_plasmon_eV": 11.92, "interband_onset_eV": null, "reflectance_percent": {"450 nm": 68, "550 nm": 65, "633 nm": 69, "650 nm": 70}, "permittivity_at_633_nm": {"ε1": -14, "ε2": 27}, "dip_in_reflectance": {"wavelength_nm": 550, "reflectance_percent": 65}, "interband_ε2": {"0.5 eV": 49, "0.75 eV": 37, "1 eV": 31, "1.25 eV": 31, "1.5 eV": 38, "2 eV": 24, "3 eV": 12, "5 eV": 3.4}, "plasmonic_quality_−ε1/ε2_at_633_nm": 0.54, "colour_CIELAB": {"L*": 85, "a*": 2, "b*": -2, "C*": 2}, "sunlight_absorbed_by_an_opaque_piece_percent": 33, "daylight_through_a_10_nm_film_percent": 18, "width_of_hyperbolic_range_eV": 0.0, "absorption_of_a_small_sphere_in_water_um2_per_um3": {"400 to 700 nm": 12, "700 to 1350 nm": 4.0}, "mean_interband_ε2_from_800_to_2500_nm": 37}, "structure": {"cell": {"a": 4.498, "b": 16.435, "c": 4.499}, "sites": [["La", "2a", 0, 0, 0], ["Mg", "4i", 0, 0.3185, 0], ["Mg", "4j", 0, 0.1809, 0.5], ["Al", "4j", 0, 0.4229, 0.5]], "relaxed_in": "r²SCAN", "starting_structure": "a calculated one from the Alexandria database"}, "ground_state": {"method": "r²SCAN", "program": "dft", "energy_above_hull_meV_per_atom": 24, "magnetic_order": "none"}, "notes_on_the_results": {"notes": ["The free electrons' plasma energy is 4.66 eV (4.6 along a, 4.8 along b and 4.6 along c). The mean ε₁ first rises through zero at 1.12 eV, but with an ε₂ of 31 that is too damped to count as a plasmon. The lowest zero that is sharp, or has little loss, is the plasmon at 11.92 eV.", "Up to 8 eV, the mean ε₂ of the transitions between bands has a local peak of 39 at 1.5 eV. It is already over 1 at 0.3 eV, the lowest energy that is looked at, so no onset is given. A clear window, in which it stays under 1 just above the plasmon, is looked for only where the plasmon lies under 5 eV.", "At 633 nm, depending on the polarisation, it reflects 67% along a, 71% along b and 70% along c, a contrast of 4 points.", "The absorption of a small sphere of it in water has no strong, clear peak between 0.5 and 5 eV, but rises to 153 μm² per μm³ by 5 eV. The sphere's plasmon needs ε₁ near −3.5 and a small ε₂.", "From 1.07 eV to 1.18 eV, ε₁ is negative for one polarisation and positive for another, and that is the widest of several such stretches. But to count as hyperbolic it has to be larger in size than ε₂ in both, and no such range is 0.05 eV wide. Within that stretch it comes nearest at 1.10 eV, where ε is −1.7 + 30i along a, −2.1 + 38i along b and 1.9 + 26i along c."]}, "run_times": {"this_property": ["r²SCAN single point with independent-particle optics (7 atoms, 384 k-points, 192-point k-mesh for the optics, 89 bands, k·p interpolation between the k-points): 58 s on 4 vCPUs (AMD EPYC)."]}}